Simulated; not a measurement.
{"formula": "Sc3Te", "space_group": "Cmcm", "property": "surface energy and work function", "of": {"face": "(0 2 1)", "termination": "Sc, with ScTe at 0.64 Å beneath it as cut"}, "method": {"name": "r²SCAN on a slab", "program": "dft", "known_error": "In our r²SCAN tests on four faces of Fe and Ni, work functions were 0.25 to 1.0 eV too low, and Fe's mean surface energy matched measurement; other magnets' are untested."}, "notes": ["The slab was started in the crystal's magnetic order, and no other was tried at the face.", "The surface stress is rough: in our test on one face of a metal, it went from 0.8 to 1.9 N/m with the mesh and the thickness.", "The cut breaks 17.6 Sc–Sc (3.09 to 3.31 Å) and 15.1 Sc–Te (2.96 to 3.03 Å) bonds per nm², for the two new faces together.", "The slab is bare and stoichiometric. A learned potential (PET-OMat) chose its cut and starting positions, from which r²SCAN relaxed it. A reconstruction may have been missed, and no other thickness was tried.", "The values leave out spin–orbit coupling."], "caution": "The crystal's structure or ground state is in some doubt; see the notes after the results.", "structure": {"cell": {"a": 3.765, "b": 11.273, "c": 8.951}, "sites": [["Sc", "4c", 0, 0.055, 0.25], ["Sc", "8f", 0, 0.3661, 0.0369], ["Te", "4c", 0, 0.7651, 0.25]], "relaxed_in": "r²SCAN", "starting_structure": "a calculated one from the Alexandria database", "slab": {"atoms": 24, "thickness_A": 14.3, "surface_cell": {"a": 3.76, "b": 10.74, "gamma": 79.9}}}, "values": {"surface_energy_J_per_m2": 1.01, "work_function_eV": 3.44, "tensile_surface_stress_averaged_over_directions_N_per_m": 0.8, "outer_atoms_move_out_from_slab_middle_A": {"Sc": -0.31}}, "ground_state": {"method": "r²SCAN", "program": "dft", "energy_above_hull_meV_per_atom": 20, "magnetic_order": "ferromagnetic", "kind_of_order_is_decided_in_this_method": false}, "notes_on_the_results": {"notes": ["Another cut of this face gives 1.05 J/m².", "The remaining notes are on the crystal's structure and ground state.", "The magnetic order is undecided, since the lowest states are too close to rank with confidence. DFT often gives a metal weak moments that the real one lacks, so this one's may not be real."]}, "run_times": {"this_property": ["The learned potential PET-OMat, first guess at the structure, which DFT may not use (8 atoms): 9 s on 4 vCPUs (AMD EPYC).", "The learned potential PET-OMat, screening and relaxations of candidate slabs, 3 runs (at most 96 atoms): from 30 s (1 face) to 2.8 min (13 faces) on 16 vCPUs (AMD EPYC), summing to 4.0 min.", "r²SCAN relaxation in a fixed cell, 4 runs (spin-polarised, cell with vacuum, 5 steps): from 63 s (16 atoms, 50 k-points) to 5.9 min (24 atoms, 40 k-points) on 16 vCPUs (AMD EPYC), summing to 12 min.", "r²SCAN single point, 7 runs (spin-polarised): from 49 s (8 atoms, 1,260 k-points) to 4.6 min (24 atoms, 90 k-points, cell with vacuum) on 16 vCPUs (AMD EPYC), summing to 15 min.", "Together these used 8.4 vCPU-hours.", "These runs were for 4 cuts of its faces together."]}}